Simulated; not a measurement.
{"formula": "Ca2NiIO6", "space_group": "P2_1/c", "property": "plasma frequency and Fermi velocity", "method": {"name": "r²SCAN+U (U = 2.4 eV on Ni)", "program": "The DFT code and BoltzTraP2 26.3.1", "known_error": "In our tests on 28 metals, its plasma frequencies missed the measured ones by 13% in the median and were mostly too high, most of all in the magnets Fe and FeSn, at 1.7 and 2.6 times the measured."}, "notes": ["BoltzTraP2 interpolated the bands from 650 irreducible k-points. The sums over the Fermi surface are at 300 K, without spin–orbit coupling. The plasma frequency is Drude's, unscreened. All electrons are taken to have one mean free path λ, which isn't calculated. Correlations that make electrons heavier are left out.", "These figures depend on the U, and this method can leave a real Mott insulator metallic.", "These are the figures of the magnetic order that is given, and can change much with that order.", "The remaining notes are on the crystal's structure and ground state.", "r²SCAN+U can choose the wrong magnetic order, or give one to a crystal that really has none."], "caution": "Some of these results are doubtful; see the notes after them.", "structure": {"cell": {"a": 5.461, "b": 5.644, "c": 9.463, "beta": 124.67}, "sites": [["Ca", "4e", 0.233, 0.0566, 0.748], ["Ni", "2a", 0, 0, 0], ["I", "2d", 0.5, 0, 0.5], ["O", "4e", 0.1581, 0.1973, 0.4524], ["O", "4e", 0.2542, 0.7098, 0.4477], ["O", "4e", 0.3516, 0.0337, 0.2543]], "relaxed_in": "r²SCAN+U (U = 2.4 eV on Ni)", "starting_structure": "a calculated one from the Alexandria database"}, "values": {"plasma_frequency_eV": 0.9, "rms_fermi_velocity_1e5_m_per_s": 2.17, "resistivity_times_mean_free_path_1e-16_ohm_m2": 143, "lowest_plasma_frequency_eV": 0.82, "highest_plasma_frequency_eV": 1.0, "resistivity_times_mean_free_path_along_best_axis_1e-16_ohm_m2": 121, "resistivity_times_mean_free_path_along_worst_axis_1e-16_ohm_m2": 160, "spin_polarisation_of_current_percent": 21}, "ground_state": {"method": "r²SCAN+U", "program": "dft", "energy_above_hull_meV_per_atom": 116, "magnetic_order": "ferromagnetic"}, "notes_on_the_results": {"notes": ["The plasma frequency is 1.00 eV along b, 0.85 at 8° from c and 0.82 at 8° from the normal to the bc plane, with a root mean square of 0.90.", "The resistivity times λ is 121 × 10⁻¹⁶ Ω m² along b, 153 at 10° from [10−1] and 160 at 25° from [101], with a harmonic mean of 143.", "The mean plasma frequency is 0.70 eV for the majority spin and 0.56 eV for the minority spin, which add in squares. In these sums the two spins have 0.02 and 0.06 states per eV and atom, with root-mean-square velocities of 3.21 and 1.60 × 10⁵ m/s. With one relaxation time, the current's spin polarisation is 21%, in favour of the majority spin.", "In this method it has few carriers, whose number rests on a slight overlap of the bands, so these figures are only rough.", "The remaining notes are on the crystal's structure and ground state.", "The crystal comes out as a metal with its U, which suits insulators: a U favours moments, and an order of charges or orbitals that would open a gap can be missed."]}, "run_times": {"this_property": ["r²SCAN+U single point with band energies, 6 runs (20 atoms, 378 k-points, spin-polarised): from 48 s (bands at 95 k-points) to 2.0 min (bands at 325 k-points) on 16 vCPUs (Intel Xeon), summing to 8.4 min.", "BoltzTraP2, band interpolation and Boltzmann transport, 3 runs (20 atoms, 4 bands): from 3 s (248 irreducible k-points) to 4 s (95 irreducible k-points) on 4 vCPUs (Intel Xeon), summing to 10 s.", "Together these used 2.3 vCPU-hours."]}}